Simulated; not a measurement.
{"formula": "TmAgHfS4", "space_group": "Imma", "property": "relaxed structure and formation energy", "method": {"name": "r²SCAN", "program": "our DFT code", "known_error": "On compounds of trivalent lanthanides with 4f in the core in our tests, it missed measured volumes by 1.5% and five formation enthalpies by 0.1 eV per atom on average. Its competing phases and elements may have used any of our builds. Put on one zero, their energies agreed within 0.13 meV per atom in nine of ten, but about one magnetic run in fifty ended in another state."}, "notes": ["A learned potential took the relaxation's first steps, and DFT finished it. No distortion of lower symmetry was looked for, except any that an order of spins or orbitals brings, so the crystal may be unstable against one.", "The values with spin–orbit coupling rest on a further run, with no atom moved. All the others leave it out.", "The hull is built from a list of measured and predicted phases of these elements, in the same method. Most of those were relaxed by a learned potential and then loosely by DFT, which in a few left the potential's cell as it was.", "A label such as S1 counts that element's sites, in the structure's order.", "Our list of phases has no other structure of this formula, so none was compared.", "Tm is calculated as trivalent, with its 4f electrons held in the core, so their moment and levels are left out. Its PAW file is pslibrary's, regenerated with an added f projector that was set by agreement with VASP.", "Holding 4f in the core leaves false steps in formation energy from one lanthanide to the next. The energy above the hull mostly cancels these steps. A frozen 4f shell overstates the lanthanides' contraction. In our r²SCAN tests against measured cells, insulators' volumes were typically 2% too large with Pr or Nd and 1 to 2% too small with Dy to Tm, against 0.5% too large with Y, La or Lu. Tm's empty 4f level may really lie below the conduction band, and narrow the gap.", "r²SCAN puts Cu's and Ag's filled d levels too high, so such a compound's gap is typically 0.6 to 1.1 eV too narrow, and can close.", "Its values with spin–orbit coupling are our DFT code's without it, plus the changes that VASP finds in r²SCAN, since our DFT code can't add it with our PAW files that hold 4f electrons in the core."], "structure": {"cell": {"a": 7.559, "b": 7.806, "c": 10.913}, "sites": [["Ag", "4e", 0, 0.25, 0.6275], ["Tm", "4a", 0, 0, 0], ["Hf", "4c", 0.25, 0.25, 0.25], ["S", "8h", 0, 0.0259, 0.2473], ["S", "8i", 0.2403, 0.25, 0.0179]], "relaxed_in": "r²SCAN", "before_relaxation": {"source": "a calculated one from the Alexandria database", "space_group": "Imma", "cell": {"a": 7.578, "b": 7.853, "c": 10.966}, "sites": [["Ag", "4e", 0, 0.25, 0.6276], ["Tm", "4a", 0, 0, 0], ["Hf", "4c", 0.25, 0.25, 0.25], ["S", "8h", 0, 0.0266, 0.2474], ["S", "8i", 0.2401, 0.25, 0.0184]]}}, "values": {"formation_energy_eV_per_atom": -1.689, "energy_above_hull_meV_per_atom": 0, "band_gap_eV": 1.05, "gap_is_direct": true, "least_direct_gap_eV": 1.05, "density_g_per_cm3": 6.02, "volume_Å3_per_atom": 23.0, "magnetic_order_without_4f_moments": "none", "formation_energy_with_spin_orbit_eV_per_atom": -1.681, "band_gap_with_spin_orbit_eV": 1.04, "least_direct_gap_with_spin_orbit_eV": 1.04, "dimensions_of_bonding": 3, "is_polar": false, "nearest_neighbours_Å": {"Ag–S": 2.52, "Hf–S": 2.53, "Tm–S": 2.67}, "neighbours": {"Ag": "4 S (2 at 2.52 and 2 at 2.55 Å) [AgS₄ tetrahedron, angles 102 to 115°]", "Tm": "6 S (4 at 2.67 and 2 at 2.71 Å) [TmS₆ octahedron, angles 83 to 97°]", "Hf": "6 S (2 at 2.53 and 4 at 2.58 Å) [HfS₆ octahedron, angles 86 to 94°]", "S1": "1 Ag at 2.55 Å, 2 Hf at 2.58 Å and 1 Tm at 2.71 Å", "S2": "1 Ag at 2.52 Å, 1 Hf at 2.53 Å and 2 Tm at 2.67 Å"}, "shortest_distances_of_other_pairs_Å": {"Hf–Hf": 3.78, "Tm–Hf": 3.85, "Tm–Tm": 3.9}, "lowest_mixture_of_other_formulas": [{"formula": "TmAgS2", "space_group": "Pnma", "share_of_atoms": 0.571, "formation_energy_eV_per_atom": -1.568, "structure_is_by_analogy": true}, {"formula": "HfS2", "space_group": "P-3m1", "share_of_atoms": 0.429, "formation_energy_eV_per_atom": -1.804, "structure_is_from": "the Materials Project"}], "energy_above_that_mixture_meV_per_atom": -20}, "notes_on_the_results": {"notes": ["Through its 4 S, Ag shares corners with 6 Tm and 6 Hf. Through its 6 S, Tm shares edges with 2 Tm and 4 Hf, and corners with 6 Ag. Through its 6 S, Hf shares edges with 4 Tm and 2 Hf, and corners with 6 Ag.", "The formation energy is relative to fcc Ag, hcp Tm (taken without spin, though weak 5d moments would lower that metal by about 25 meV per atom in r²SCAN with 4f frozen), hcp Hf and orthorhombic S₈.", "No moments survive from a start with parallel spins.", "The band gap is direct, at Γ.", "In VASP's r²SCAN, the gap with spin–orbit coupling is 1.03 eV, against 1.04 eV without it."]}, "run_times": {"relaxation_and_ground_state": ["The learned potential PET-OMat, first guess at the structure, which DFT may not use (14 atoms): 8 s on 4 vCPUs (Intel Xeon).", "Our DFT code, r²SCAN single point, 2 runs (14 atoms): 25 s (3×3×3 k-mesh, spin-polarised) and 30 s (5×5×5 k-mesh) on 4 vCPUs (Intel Xeon).", "Our DFT code, r²SCAN relaxation (14 atoms, 3×3×3 k-mesh, 5 steps): 21 s on 4 vCPUs (Intel Xeon).", "Our DFT code, r²SCAN single point with band energies (14 atoms, 3×3×3 k-mesh, bands at 54 k-points): 9 s on 16 vCPUs (Intel Xeon).", "Our DFT code, r²SCAN single point with band energies (14 atoms, 3×3×3 k-mesh, bands at 4 k-points): 19 s on 4 vCPUs (Intel Xeon)."]}}